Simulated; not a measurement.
{"formula": "Mg2V2O7", "space_group": "P2_1/c", "property": "point defect", "of": {"defect": "V on Mg's site", "site": ["Mg", "4e", 0.1469, 0.1215, 0.4637]}, "method": {"name": "HSE06 supercell at one k-point, with the atoms held where r²SCAN left them after a search in PBEsol, and corrected for its size", "program": "VASP 6.6.1, with our DFT code for the band gap and the permittivities, and pydefect 0.10.1 for the correction"}, "notes": ["Only the nearest neighbours are listed, so longer bonds may be left out.", "The remaining notes are on the crystal's structure and ground state.", "In our tests on thirteen oxides of pentavalent V, the gap in r²SCAN was from 13% narrower than the measured one to 30% wider, and more often wider."], "caution": "Some of these results are doubtful; see the notes after them.", "values": {"host_band_gap_eV": 4.78, "stable_charges": [3, 2, 1, 0, -1, -2], "transition_levels": [{"charges": "+3/+2", "above_valence_band_eV": 0.32, "below_conduction_band_eV": 4.46}, {"charges": "+2/+1", "above_valence_band_eV": 1.68, "below_conduction_band_eV": 3.1}, {"charges": "+1/0", "above_valence_band_eV": 3.56, "below_conduction_band_eV": 1.22}, {"charges": "0/-1", "above_valence_band_eV": 3.95, "below_conduction_band_eV": 0.84}, {"charges": "-1/-2", "above_valence_band_eV": 3.96, "below_conduction_band_eV": 0.82}]}, "structure": {"cell": {"a": 6.602, "b": 8.388, "c": 9.457, "beta": 100.71}, "sites": [["Mg", "4e", 0.1469, 0.1215, 0.4637], ["Mg", "4e", 0.3077, 0.1105, 0.1811], ["V", "4e", 0.1931, 0.02, 0.8143], ["V", "4e", 0.3595, 0.7419, 0.0308], ["O", "4e", 0.0288, 0.0781, 0.2472], ["O", "4e", 0.149, 0.6216, 0.9956], ["O", "4e", 0.1718, 0.1309, 0.9598], ["O", "4e", 0.2519, 0.1406, 0.6845], ["O", "4e", 0.3226, 0.6278, 0.652], ["O", "4e", 0.3917, 0.6297, 0.3767], ["O", "4e", 0.4295, 0.1307, 0.399]], "relaxed_in": "r²SCAN", "starting_structure": "a measured one from the Crystallography Open Database"}, "ground_state": {"method": "r²SCAN", "program": "our DFT code", "energy_above_hull_meV_per_atom": 0, "magnetic_order": "none"}, "notes_on_the_results": {"notes": ["Charges from +3 to −3 were calculated, in a supercell of 88 atoms whose images lie 10.5 Å apart. There, at one mean-value k-point, away from Γ, VASP relaxed 38 defect structures with PBEsol, and then, with r²SCAN, the best at each charge that the defect held. A relaxation stops, often at its first step in the second functional, once it is predicted to gain under 4 meV more in the first or 8 meV in the second, and that gain is counted. One that runs out of steps may have up to 50 meV left. The size correction (after Kumagai and Oba) uses a static permittivity of 7.2 to 9.2 by axis. Of two sites it is on the one that is lowest at a charge of +3, by 0.24 eV in PBEsol. Its other charges were started only there, and on another site its levels may differ.", "VASP then ran HSE06 on seven of the defect's structures and on the perfect cell, with the atoms held. Those are the states that were stable in r²SCAN or might become so, with any other spin that lay lowest in PBEsol but that neither of the two could hold, and the hybrid hasn't tested any other charge. The valence-band top is the perfect cell's highest level, moved by r²SCAN's step from its k-point to the true top, and the gap of 4.8 eV is HSE06's by our DFT code.", "As the Fermi level rises through the gap, the defect's charge goes from +3 to +2, then +1, then 0, then −1, then −2. (+3/+2) lies 0.32 eV above the valence-band top and 4.46 eV below the conduction-band bottom. (+2/+1) lies 1.68 eV above the valence-band top and 3.10 eV below the conduction-band bottom. (+1/0) lies 3.56 eV above the valence-band top and 1.22 eV below the conduction-band bottom. (0/−1) lies 3.95 eV above the valence-band top and 0.84 eV below the conduction-band bottom. (−1/−2) lies 3.96 eV above the valence-band top and 0.82 eV below the conduction-band bottom.", "Counting from the valence-band top, the study from r²SCAN's energies, in the same gap, has (+3/+2) at 0.87 eV; (+2/+1) at 1.93 eV; (+1/0) at 3.18 eV; (0/−1) at 4.16 eV; (−1/−2) at 4.53 eV.", "At a charge of +3, it has 6 O at 1.86 to 1.91 Å, where Mg had 6 O at 2.07 Å. At a charge of +2, with one unpaired electron and 86% of the atoms' spin on one V, it has 6 O at 1.89 to 1.99 Å, where Mg had 6 O at 2.07 Å. At a charge of +1, with two unpaired electrons and 85% of the atoms' spin on one V, it has 6 O at 1.95 to 2.03 Å, where Mg had 6 O at 2.07 Å. At a charge of 0, with three unpaired electrons and 62% of the atoms' spin on one V, it has 6 O at 1.98 to 2.04 Å, where Mg had 6 O at 2.07 Å. At a charge of −1, with four unpaired electrons and 86% of the atoms' spin on three V, it has 6 O at 1.99 to 2.06 Å, where Mg had 6 O at 2.07 Å.", "At a charge of −2, HSE06 leaves a force of 3.0 eV/Å, net of any in the perfect cell, on an atom, so that state might gain up to some tenths of an eV by relaxing.", "At a charge of −3 at least one starting structure didn't settle, or rearranged the whole cell, and is left out. Where V has a partly filled d or f shell, its levels are less sure, since its structures and spins come from semilocal functionals, and a hybrid too can misplace such a shell.", "In r²SCAN another spin lay about as low at a charge of −1. The hybrid may not have been run with that spin, so such a charge may be more stable than it seems here.", "The charge −1 is stable by only 0.01 eV, which is within this method's error, so it may not be stable at all. In the study in r²SCAN, the last electron at a charge of −1 and −2 is bound hardly more deeply, if at all, than one that traps itself in the perfect crystal, which gains 0.86 eV with its self-interaction avoided. So it may belong or pass to the host, and those charges may not be stable. In such a compound of V, HSE06's gap may be too wide as well as too narrow, and the levels' depths err with it."], "on_the_method": {"known_error": "This sort of defect wasn't checked systematically, but donors' levels deeper than 0.1 eV were 0.3 eV from measured ones on average, and anion vacancies' 0.5 eV."}}, "run_times": {"this_property": ["Our DFT code, r²SCAN single point (44 atoms, 24 k-points): 8 s on 16 vCPUs (AMD EPYC).", "Our DFT code, HSE06 single point with band energies (44 atoms, 12 k-points, bands at 3 k-points): 3.8 min on 16 vCPUs (AMD EPYC).", "Our DFT code, r²SCAN single point with band energies (44 atoms, 36 k-points, bands at 4 k-points): 12 s on 16 vCPUs (AMD EPYC).", "Our DFT code, r²SCAN DFPT Γ-point phonons, permittivity and Born charges with their ground state (44 atoms, 24 k-points, further k-points of its own for the field's response): 3.5 min on 16 vCPUs (AMD EPYC).", "pydefect, finite-size charge corrections, 49 runs: 2 to 3 s each on 4 vCPUs, summing to 1.8 min.", "Its runs, timed or not, include those on the perfect crystal, and the semilocal search for the defect's structures."]}}